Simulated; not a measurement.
{"formula": "NiSiAsP2", "space_group": "Cm", "property": "plasma frequency and Fermi velocity", "method": {"name": "r²SCAN", "program": "The DFT code and BoltzTraP2 26.3.1", "known_error": "In our tests on 28 metals, its plasma frequencies missed the measured ones by 13% in the median and were mostly too high, most of all in the magnets Fe and FeSn, at 1.7 and 2.6 times the measured."}, "notes": ["BoltzTraP2 interpolated the bands from 668 irreducible k-points. The sums over the Fermi surface are at 300 K, without spin–orbit coupling. The plasma frequency is Drude's, unscreened. All electrons are taken to have one mean free path λ, which isn't calculated. Correlations that make electrons heavier are left out."], "values": {"plasma_frequency_eV": 4.37, "rms_fermi_velocity_1e5_m_per_s": 6.21, "resistivity_times_mean_free_path_1e-16_ohm_m2": 16.9, "lowest_plasma_frequency_eV": 3.57, "highest_plasma_frequency_eV": 5.07, "resistivity_times_mean_free_path_along_best_axis_1e-16_ohm_m2": 13.7, "resistivity_times_mean_free_path_along_worst_axis_1e-16_ohm_m2": 22.6}, "structure": {"cell": {"a": 10.098, "b": 3.612, "c": 4.716, "beta": 108.14}, "sites": [["Ni", "2a", 0, 0, 0], ["Si", "2a", 0.2233, 0, 0.3085], ["As", "2a", 0.7679, 0, 0.6555], ["P", "2a", 0.4413, 0, 0.2543], ["P", "2a", 0.5525, 0, 0.7486]], "relaxed_in": "r²SCAN", "starting_structure": "a calculated one from the Alexandria database"}, "ground_state": {"method": "r²SCAN", "program": "dft", "energy_above_hull_meV_per_atom": 103, "magnetic_order": "none"}, "notes_on_the_results": {"notes": ["The plasma frequency is 5.07 eV at 14° from [101], 4.34 at 23° from c and 3.57 along b, with a root mean square of 4.37. On their own k-mesh, these sums have 0.31 states per eV and atom at the Fermi level.", "The resistivity times λ is 13.7 × 10⁻¹⁶ Ω m² at 15° from the normal to the bc plane, 16.6 at 15° from c and 22.6 along b, with a harmonic mean of 16.9."]}, "run_times": {"this_property": ["r²SCAN single point with band energies, 2 runs (5 atoms, 576 k-points): 45 s (bands at 264 k-points) and 47 s (bands at 320 k-points) on 4 vCPUs (Intel Xeon).", "r²SCAN single point with band energies (5 atoms, 576 k-points, bands at 668 k-points): 19 s on 16 vCPUs (Intel Xeon).", "BoltzTraP2, band interpolation and Boltzmann transport, 2 runs (5 atoms, 3 bands): 8 s (668 irreducible k-points) and 10 s (264 irreducible k-points) on 4 vCPUs (AMD EPYC).", "Together these used 12 vCPU-minutes."]}}